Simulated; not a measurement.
{"formula": "Mg17CuZn11", "space_group": "Cm", "property": "Bader charges", "method": {"name": "r²SCAN, with Bader's analysis of the density", "program": "our DFT code", "known_error": "In our tests on over 100 crystals, our DFT code's and VASP's mean charges of an element differed by 0.01 e in the median, and by about 0.3 e at most, in perchlorates, where our DFT code's match a calculation with all the electrons."}, "notes": ["Sites are numbered by element in the order of the structure's list, and are given only where an element's atoms differ by 0.05 e or more.", "A Bader charge is not an oxidation state: in a salt it's usually smaller, and in an alloy it also counts how the atoms share the space.", "Our own script averages the atoms' charges, and gives any maximum of the density on a bond between two like atoms of a non-metal or metalloid to those atoms.", "Electrons between the atoms, as in an electride, count as an atom's unless the density has a maximum there."], "values": {"mean_charges_e": {"Mg": 1.41, "Cu": -2.55, "Zn": -1.94}, "charges_of_unlike_sites_e": {"Mg1": 1.44, "Mg2": 1.55, "Mg3": 1.38, "Mg4": 1.44, "Mg5": 1.38, "Mg6": 1.39, "Mg7": 1.39, "Mg8": 1.38, "Mg9": 1.45, "Mg10": 1.38, "Mg11": 1.38, "Zn1": -1.95, "Zn2": -2.02, "Zn3": -1.91, "Zn4": -1.93, "Zn5": -1.92, "Zn6": -1.94}, "mean_basin_volumes_Å3": {"Mg": 7.7, "Cu": 35.0, "Zn": 32.3}}, "structure": {"cell": {"a": 10.146, "b": 14.353, "c": 8.78, "beta": 125.23}, "sites": [["Mg", "2a", 0, 0, 0], ["Mg", "2a", 0.0015, 0, 0.3462], ["Mg", "2a", 0.3163, 0, 0.0541], ["Mg", "2a", 0.3497, 0, 0.6871], ["Mg", "2a", 0.6098, 0, 0.6276], ["Mg", "4b", 0.0199, 0.3015, 0.6595], ["Mg", "4b", 0.0431, 0.3589, 0.3416], ["Mg", "4b", 0.2003, 0.199, 0.028], ["Mg", "4b", 0.331, 0.3304, 0.346], ["Mg", "4b", 0.3451, 0.3443, 0.7346], ["Mg", "4b", 0.4427, 0.1595, 0.9421], ["Cu", "2a", 0.8199, 0, 0.5212], ["Zn", "2a", 0.6389, 0, 0.171], ["Zn", "4b", 0.0924, 0.0915, 0.7046], ["Zn", "4b", 0.1852, 0.1832, 0.528], ["Zn", "4b", 0.2275, 0.4077, 0.978], ["Zn", "4b", 0.2768, 0.0897, 0.3426], ["Zn", "4b", 0.4967, 0.3179, 0.1573]], "relaxed_in": "r²SCAN", "starting_structure": "a calculated one from the Alexandria database"}, "ground_state": {"method": "r²SCAN", "program": "our DFT code", "energy_above_hull_meV_per_atom": 38, "magnetic_order": "none"}, "run_times": {"this_property": ["Our DFT code, r²SCAN single point with Bader charges (29 atoms, 192 k-points): 3.0 min on 16 vCPUs (Intel Xeon)."]}}